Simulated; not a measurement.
{"series": "H₂O splitting across P=O in amorphous films", "what_changes": "the film", "about": "These values are gathered from the members' own records, and the series may have further members that aren't given here. A pair of members is compared in the methods that have both. The methods disagree on it if two put it in opposite orders, each by more than any stated margin, and it's otherwise too close to tell if one is within that margin. Signs are counted likewise. A percentage is null where the mean size is within the margin. Agreement between methods doesn't show that they're right.", "quantities": [{"quantity": "the lowest top over the free gas, in eV", "methods_and_checks": ["Plane-wave PAW DFT in VASP 6.6.1, at Γ, in periodic amorphous cells with no surface, which a learned potential quenched or annealed and DFT relaxed. The learned potential PET-MAD searched the bonds, and r²SCAN+rVV10 repeated a few. The other methods are single points at its structures. A molecule H–Y splits across a bond M–X, to give M–Y and X–H. It reacts, with no second one to help it, and energies have no zero-point term. A top is a path's highest saddle, and its barrier counts from the lowest minimum found before it, inside the film. A lowest value is among the few bonds that DFT repeated, and a typical one is a mean over about three near the potential's median. Energies over the free gas include the strain of making room in a cell of fixed volume, which a surface would spare, and which can outweigh the bonds' own energies in a dense film or for a large molecule. At a metal, Y usually ends among several cations, of which M is only one and needn't be the nearest, so a film's different bonds can give much the same products. In a silicate X may have no second Si, so that the reaction there cuts no bridge between two Si. These reactions missed our thin check against measurements: the lowest energies of reaction were about 1.1 eV (530%) too low, the measured ones lay between our lowest and typical ones, and one of three orders was wrong. In small molecules all four functionals put such tops about 0.2 eV (15%) under CCSD(T)'s, so their agreement doesn't bound the error. A typical value is also unsure by about 0.2 eV (11 to 27%), from the choice of bonds. In films with a metal, a harder search moved values by up to 0.4 eV (about half their size), and a large molecule's typical ones by far more."], "members": [{"member": "borophosphosilicate glass with three B and two P to 14 Si", "note": "M and X stay bonded.", "r²SCAN+rVV10": 0.24, "r²SCAN": 0.48, "rev-vdW-DF2": 0.43, "PBE0-D3(BJ)": 0.34}, {"member": "phosphosilicate glass with one P to eight Si", "note": "M and X stay bonded. The path's own end is only 0.03 eV under its top, so the way on to the products' lowest form may pass higher.", "r²SCAN+rVV10": 0.25, "r²SCAN": 0.47, "rev-vdW-DF2": 0.23, "PBE0-D3(BJ)": 0.37}], "agreement": {"margin": 0.1, "all methods": {"on_each_member's_sign": {"agree": 2, "disagree": 0}, "on_each_pair's_order": {"agree": 0, "disagree": 0, "too_close_to_tell": 1}}, "r²SCAN against r²SCAN+rVV10": {"on_each_member's_sign": {"agree": 2, "disagree": 0}, "on_each_pair's_order": {"agree": 0, "disagree": 0, "too_close_to_tell": 1}, "mean_difference": 0.23, "mean_absolute_difference_as_percent_of_the_mean_size": 93.9, "mean_absolute_difference_in_changes_between_members_as_percent_of_their_mean_size": null}, "rev-vdW-DF2 against r²SCAN+rVV10": {"on_each_member's_sign": {"agree": 2, "disagree": 0}, "on_each_pair's_order": {"agree": 0, "disagree": 0, "too_close_to_tell": 1}, "mean_difference": 0.085, "mean_absolute_difference_as_percent_of_the_mean_size": 42.9, "mean_absolute_difference_in_changes_between_members_as_percent_of_their_mean_size": null}, "PBE0-D3(BJ) against r²SCAN+rVV10": {"on_each_member's_sign": {"agree": 2, "disagree": 0}, "on_each_pair's_order": {"agree": 0, "disagree": 0, "too_close_to_tell": 1}, "mean_difference": 0.11, "mean_absolute_difference_as_percent_of_the_mean_size": 44.9, "mean_absolute_difference_in_changes_between_members_as_percent_of_their_mean_size": null}}}, {"quantity": "the barrier at the bond with the lowest top, in eV", "methods_and_checks": ["Plane-wave PAW DFT in VASP 6.6.1, at Γ, in periodic amorphous cells with no surface, which a learned potential quenched or annealed and DFT relaxed. The learned potential PET-MAD searched the bonds, and r²SCAN+rVV10 repeated a few. The other methods are single points at its structures. A molecule H–Y splits across a bond M–X, to give M–Y and X–H. It reacts, with no second one to help it, and energies have no zero-point term. A top is a path's highest saddle, and its barrier counts from the lowest minimum found before it, inside the film. A lowest value is among the few bonds that DFT repeated, and a typical one is a mean over about three near the potential's median. Energies over the free gas include the strain of making room in a cell of fixed volume, which a surface would spare, and which can outweigh the bonds' own energies in a dense film or for a large molecule. At a metal, Y usually ends among several cations, of which M is only one and needn't be the nearest, so a film's different bonds can give much the same products. In a silicate X may have no second Si, so that the reaction there cuts no bridge between two Si. These reactions missed our thin check against measurements: the lowest energies of reaction were about 1.1 eV (530%) too low, the measured ones lay between our lowest and typical ones, and one of three orders was wrong. In small molecules all four functionals put such tops about 0.2 eV (15%) under CCSD(T)'s, so their agreement doesn't bound the error. A typical value is also unsure by about 0.2 eV (11 to 27%), from the choice of bonds. In films with a metal, a harder search moved values by up to 0.4 eV (about half their size), and a large molecule's typical ones by far more."], "members": [{"member": "borophosphosilicate glass with three B and two P to 14 Si", "note": "M and X stay bonded.", "r²SCAN+rVV10": 0.97, "r²SCAN": 1.0, "rev-vdW-DF2": 0.97, "PBE0-D3(BJ)": 1.04}, {"member": "phosphosilicate glass with one P to eight Si", "note": "M and X stay bonded. The path's own end is only 0.03 eV under its top, so the way on to the products' lowest form may pass higher.", "r²SCAN+rVV10": 0.75, "r²SCAN": 0.75, "rev-vdW-DF2": 0.61, "PBE0-D3(BJ)": 0.73}], "agreement": {"margin": 0.1, "all methods": {"on_each_member's_sign": {"agree": 2, "disagree": 0}, "on_each_pair's_order": {"agree": 1, "disagree": 0}}, "r²SCAN against r²SCAN+rVV10": {"on_each_member's_sign": {"agree": 2, "disagree": 0}, "on_each_pair's_order": {"agree": 1, "disagree": 0}, "mean_difference": 0.015, "mean_absolute_difference_as_percent_of_the_mean_size": 1.7, "mean_absolute_difference_in_changes_between_members_as_percent_of_their_mean_size": 13.6}, "rev-vdW-DF2 against r²SCAN+rVV10": {"on_each_member's_sign": {"agree": 2, "disagree": 0}, "on_each_pair's_order": {"agree": 1, "disagree": 0}, "mean_difference": -0.07, "mean_absolute_difference_as_percent_of_the_mean_size": 8.1, "mean_absolute_difference_in_changes_between_members_as_percent_of_their_mean_size": 63.6}, "PBE0-D3(BJ) against r²SCAN+rVV10": {"on_each_member's_sign": {"agree": 2, "disagree": 0}, "on_each_pair's_order": {"agree": 1, "disagree": 0}, "mean_difference": 0.025, "mean_absolute_difference_as_percent_of_the_mean_size": 5.2, "mean_absolute_difference_in_changes_between_members_as_percent_of_their_mean_size": 40.9}}}, {"quantity": "the lowest energy of reaction, in eV", "methods_and_checks": ["Plane-wave PAW DFT in VASP 6.6.1, at Γ, in periodic amorphous cells with no surface, which a learned potential quenched or annealed and DFT relaxed. The learned potential PET-MAD searched the bonds, and r²SCAN+rVV10 repeated a few. The other methods are single points at its structures. A molecule H–Y splits across a bond M–X, to give M–Y and X–H. It reacts, with no second one to help it, and energies have no zero-point term. A top is a path's highest saddle, and its barrier counts from the lowest minimum found before it, inside the film. A lowest value is among the few bonds that DFT repeated, and a typical one is a mean over about three near the potential's median. Energies over the free gas include the strain of making room in a cell of fixed volume, which a surface would spare, and which can outweigh the bonds' own energies in a dense film or for a large molecule. At a metal, Y usually ends among several cations, of which M is only one and needn't be the nearest, so a film's different bonds can give much the same products. In a silicate X may have no second Si, so that the reaction there cuts no bridge between two Si. These reactions missed our thin check against measurements: the lowest energies of reaction were about 1.1 eV (530%) too low, the measured ones lay between our lowest and typical ones, and one of three orders was wrong. In small molecules all four functionals put such tops about 0.2 eV (15%) under CCSD(T)'s, so their agreement doesn't bound the error. A typical value is also unsure by about 0.2 eV (11 to 27%), from the choice of bonds. In films with a metal, a harder search moved values by up to 0.4 eV (about half their size), and a large molecule's typical ones by far more."], "members": [{"member": "borophosphosilicate glass with three B and two P to 14 Si", "note": "It leaves out lower products in which X has left M. M and X stay bonded.", "r²SCAN": 0.1, "rev-vdW-DF2": 0.05, "PBE0-D3(BJ)": -0.01}, {"member": "phosphosilicate glass with one P to eight Si", "note": "M and X stay bonded.", "r²SCAN+rVV10": -0.15, "r²SCAN": 0.09, "rev-vdW-DF2": -0.08, "PBE0-D3(BJ)": 0.0}]}, {"quantity": "a typical top over the free gas, in eV", "methods_and_checks": ["Plane-wave PAW DFT in VASP 6.6.1, at Γ, in periodic amorphous cells with no surface, which a learned potential quenched or annealed and DFT relaxed. The learned potential PET-MAD searched the bonds, and r²SCAN+rVV10 repeated a few. The other methods are single points at its structures. A molecule H–Y splits across a bond M–X, to give M–Y and X–H. It reacts, with no second one to help it, and energies have no zero-point term. A top is a path's highest saddle, and its barrier counts from the lowest minimum found before it, inside the film. A lowest value is among the few bonds that DFT repeated, and a typical one is a mean over about three near the potential's median. Energies over the free gas include the strain of making room in a cell of fixed volume, which a surface would spare, and which can outweigh the bonds' own energies in a dense film or for a large molecule. At a metal, Y usually ends among several cations, of which M is only one and needn't be the nearest, so a film's different bonds can give much the same products. In a silicate X may have no second Si, so that the reaction there cuts no bridge between two Si. These reactions missed our thin check against measurements: the lowest energies of reaction were about 1.1 eV (530%) too low, the measured ones lay between our lowest and typical ones, and one of three orders was wrong. In small molecules all four functionals put such tops about 0.2 eV (15%) under CCSD(T)'s, so their agreement doesn't bound the error. A typical value is also unsure by about 0.2 eV (11 to 27%), from the choice of bonds. In films with a metal, a harder search moved values by up to 0.4 eV (about half their size), and a large molecule's typical ones by far more."], "members": [{"member": "borophosphosilicate glass with three B and two P to 14 Si", "note": "It's over 3 bonds. M and X stay bonded at 3 of them. A doubt at one of them: The path's own end is only 0.03 eV under its top, so the way on to the products' lowest form may pass higher. A doubt at one of them: The path's stretches weren't all joined by saddles' own descents, so it may have a further hump.", "r²SCAN+rVV10": 0.69, "r²SCAN": 0.89, "rev-vdW-DF2": 0.72, "PBE0-D3(BJ)": 0.8}, {"member": "phosphosilicate glass with one P to eight Si", "note": "It's over 3 bonds. M and X stay bonded at 3 of them.", "r²SCAN+rVV10": 0.85, "r²SCAN": 1.07, "rev-vdW-DF2": 0.85, "PBE0-D3(BJ)": 1.0}], "agreement": {"margin": 0.1, "all methods": {"on_each_member's_sign": {"agree": 2, "disagree": 0}, "on_each_pair's_order": {"agree": 1, "disagree": 0}}, "r²SCAN against r²SCAN+rVV10": {"on_each_member's_sign": {"agree": 2, "disagree": 0}, "on_each_pair's_order": {"agree": 1, "disagree": 0}, "mean_difference": 0.21, "mean_absolute_difference_as_percent_of_the_mean_size": 27.3, "mean_absolute_difference_in_changes_between_members_as_percent_of_their_mean_size": 12.5}, "rev-vdW-DF2 against r²SCAN+rVV10": {"on_each_member's_sign": {"agree": 2, "disagree": 0}, "on_each_pair's_order": {"agree": 1, "disagree": 0}, "mean_difference": 0.015, "mean_absolute_difference_as_percent_of_the_mean_size": 1.9, "mean_absolute_difference_in_changes_between_members_as_percent_of_their_mean_size": 18.8}, "PBE0-D3(BJ) against r²SCAN+rVV10": {"on_each_member's_sign": {"agree": 2, "disagree": 0}, "on_each_pair's_order": {"agree": 1, "disagree": 0}, "mean_difference": 0.13, "mean_absolute_difference_as_percent_of_the_mean_size": 16.9, "mean_absolute_difference_in_changes_between_members_as_percent_of_their_mean_size": 25.0}}}, {"quantity": "a typical barrier, in eV", "methods_and_checks": ["Plane-wave PAW DFT in VASP 6.6.1, at Γ, in periodic amorphous cells with no surface, which a learned potential quenched or annealed and DFT relaxed. The learned potential PET-MAD searched the bonds, and r²SCAN+rVV10 repeated a few. The other methods are single points at its structures. A molecule H–Y splits across a bond M–X, to give M–Y and X–H. It reacts, with no second one to help it, and energies have no zero-point term. A top is a path's highest saddle, and its barrier counts from the lowest minimum found before it, inside the film. A lowest value is among the few bonds that DFT repeated, and a typical one is a mean over about three near the potential's median. Energies over the free gas include the strain of making room in a cell of fixed volume, which a surface would spare, and which can outweigh the bonds' own energies in a dense film or for a large molecule. At a metal, Y usually ends among several cations, of which M is only one and needn't be the nearest, so a film's different bonds can give much the same products. In a silicate X may have no second Si, so that the reaction there cuts no bridge between two Si. These reactions missed our thin check against measurements: the lowest energies of reaction were about 1.1 eV (530%) too low, the measured ones lay between our lowest and typical ones, and one of three orders was wrong. In small molecules all four functionals put such tops about 0.2 eV (15%) under CCSD(T)'s, so their agreement doesn't bound the error. A typical value is also unsure by about 0.2 eV (11 to 27%), from the choice of bonds. In films with a metal, a harder search moved values by up to 0.4 eV (about half their size), and a large molecule's typical ones by far more."], "members": [{"member": "borophosphosilicate glass with three B and two P to 14 Si", "note": "It's over 3 bonds. M and X stay bonded at 3 of them. A doubt at one of them: The path's own end is only 0.03 eV under its top, so the way on to the products' lowest form may pass higher. A doubt at one of them: The path's stretches weren't all joined by saddles' own descents, so it may have a further hump.", "r²SCAN+rVV10": 1.09, "r²SCAN": 1.11, "rev-vdW-DF2": 1.01, "PBE0-D3(BJ)": 1.13}, {"member": "phosphosilicate glass with one P to eight Si", "note": "It's over 3 bonds. M and X stay bonded at 3 of them.", "r²SCAN+rVV10": 1.35, "r²SCAN": 1.36, "rev-vdW-DF2": 1.22, "PBE0-D3(BJ)": 1.4}], "agreement": {"margin": 0.1, "all methods": {"on_each_member's_sign": {"agree": 2, "disagree": 0}, "on_each_pair's_order": {"agree": 1, "disagree": 0}}, "r²SCAN against r²SCAN+rVV10": {"on_each_member's_sign": {"agree": 2, "disagree": 0}, "on_each_pair's_order": {"agree": 1, "disagree": 0}, "mean_difference": 0.015, "mean_absolute_difference_as_percent_of_the_mean_size": 1.2, "mean_absolute_difference_in_changes_between_members_as_percent_of_their_mean_size": 3.8}, "rev-vdW-DF2 against r²SCAN+rVV10": {"on_each_member's_sign": {"agree": 2, "disagree": 0}, "on_each_pair's_order": {"agree": 1, "disagree": 0}, "mean_difference": -0.105, "mean_absolute_difference_as_percent_of_the_mean_size": 8.6, "mean_absolute_difference_in_changes_between_members_as_percent_of_their_mean_size": 19.2}, "PBE0-D3(BJ) against r²SCAN+rVV10": {"on_each_member's_sign": {"agree": 2, "disagree": 0}, "on_each_pair's_order": {"agree": 1, "disagree": 0}, "mean_difference": 0.045, "mean_absolute_difference_as_percent_of_the_mean_size": 3.7, "mean_absolute_difference_in_changes_between_members_as_percent_of_their_mean_size": 3.8}}}, {"quantity": "a typical energy of reaction, in eV", "methods_and_checks": ["Plane-wave PAW DFT in VASP 6.6.1, at Γ, in periodic amorphous cells with no surface, which a learned potential quenched or annealed and DFT relaxed. The learned potential PET-MAD searched the bonds, and r²SCAN+rVV10 repeated a few. The other methods are single points at its structures. A molecule H–Y splits across a bond M–X, to give M–Y and X–H. It reacts, with no second one to help it, and energies have no zero-point term. A top is a path's highest saddle, and its barrier counts from the lowest minimum found before it, inside the film. A lowest value is among the few bonds that DFT repeated, and a typical one is a mean over about three near the potential's median. Energies over the free gas include the strain of making room in a cell of fixed volume, which a surface would spare, and which can outweigh the bonds' own energies in a dense film or for a large molecule. At a metal, Y usually ends among several cations, of which M is only one and needn't be the nearest, so a film's different bonds can give much the same products. In a silicate X may have no second Si, so that the reaction there cuts no bridge between two Si. These reactions missed our thin check against measurements: the lowest energies of reaction were about 1.1 eV (530%) too low, the measured ones lay between our lowest and typical ones, and one of three orders was wrong. In small molecules all four functionals put such tops about 0.2 eV (15%) under CCSD(T)'s, so their agreement doesn't bound the error. A typical value is also unsure by about 0.2 eV (11 to 27%), from the choice of bonds. In films with a metal, a harder search moved values by up to 0.4 eV (about half their size), and a large molecule's typical ones by far more."], "members": [{"member": "borophosphosilicate glass with three B and two P to 14 Si", "note": "It's over 3 bonds. M and X stay bonded at 3 of them.", "r²SCAN+rVV10": -0.02, "r²SCAN": 0.19, "rev-vdW-DF2": 0.07, "PBE0-D3(BJ)": 0.08}, {"member": "phosphosilicate glass with one P to eight Si", "note": "It's over 3 bonds. M and X stay bonded at 3 of them.", "r²SCAN+rVV10": 0.13, "r²SCAN": 0.35, "rev-vdW-DF2": 0.17, "PBE0-D3(BJ)": 0.25}], "agreement": {"margin": 0.1, "all methods": {"on_each_member's_sign": {"agree": 1, "disagree": 0, "too_close_to_tell": 1}, "on_each_pair's_order": {"agree": 0, "disagree": 0, "too_close_to_tell": 1}}, "r²SCAN against r²SCAN+rVV10": {"on_each_member's_sign": {"agree": 1, "disagree": 0, "too_close_to_tell": 1}, "on_each_pair's_order": {"agree": 1, "disagree": 0}, "mean_difference": 0.215, "mean_absolute_difference_as_percent_of_the_mean_size": null, "mean_absolute_difference_in_changes_between_members_as_percent_of_their_mean_size": 6.7}, "rev-vdW-DF2 against r²SCAN+rVV10": {"on_each_member's_sign": {"agree": 1, "disagree": 0, "too_close_to_tell": 1}, "on_each_pair's_order": {"agree": 0, "disagree": 0, "too_close_to_tell": 1}, "mean_difference": 0.065, "mean_absolute_difference_as_percent_of_the_mean_size": null, "mean_absolute_difference_in_changes_between_members_as_percent_of_their_mean_size": 33.3}, "PBE0-D3(BJ) against r²SCAN+rVV10": {"on_each_member's_sign": {"agree": 1, "disagree": 0, "too_close_to_tell": 1}, "on_each_pair's_order": {"agree": 1, "disagree": 0}, "mean_difference": 0.11, "mean_absolute_difference_as_percent_of_the_mean_size": null, "mean_absolute_difference_in_changes_between_members_as_percent_of_their_mean_size": 13.3}}}]}